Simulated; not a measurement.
{"formula": "CmAlH6", "space_group": "R-3m", "property": "refractive index and optical absorption", "method": {"name": "r²SCAN by independent particles, moved to HSE06's gap, without excitons, local fields, phonons or spin–orbit coupling", "program": "dft", "known_error": "We have no test on magnets, and in our tests on 54 other crystals with direct gaps over 1.2 eV, it missed the refractive index measured below the gap by 3% on average."}, "notes": ["In a magnet one shift for all transitions is crude, and those within an ion's own shell, which colour many such crystals, are missing. If p, d or f levels of Cm form a band edge, spin–orbit coupling mixes them, which can brighten a weak or forbidden transition, though not one that parity forbids. r²SCAN misplaces the f levels of Cm, so the transitions from or to them are unreliable.", "Spin–orbit coupling, which is left out, narrows the band gap by an estimated 0.14 eV, and may move the onsets by as much.", "The onsets share the error of HSE06's gap. We have no test on such magnets, and in our tests on four magnetic dioxides of actinides HSE06 missed the measured gap by 0.3 eV on average.", "The remaining notes are on the crystal's structure and ground state.", "Nearly all the compounds of Cm from which the hull is built are copies of like elements' compounds, so a missing competing phase is likelier than usual.", "The gap in r²SCAN is typically 20 to 30% too narrow, by our tests.", "With spin–orbit coupling a gap in r²SCAN is usually too narrow, so it needn't be nearer the real one than the gap without.", "r²SCAN can choose the wrong magnetic order, or give one to a crystal that really has none."], "structure": {"cell": {"a": 6.339, "c": 6.102}, "sites": [["Cm", "3a", 0, 0, 0], ["Al", "3b", 0, 0, 0.5], ["H", "18h", 0.1205, 0.8795, 0.6791]], "relaxed_in": "r²SCAN", "starting_structure": "a guess, made by putting other elements into another crystal's structure, with its cell estimated from like compounds, by learned potentials and a fit to DFT's volumes"}, "values": {"refractive_index_at_long_wavelengths": 2.46, "electronic_permittivity": 6.06, "refractive_index_at_589_nm": 2.63, "refractive_index_at_589_nm_by_polarisation": {"across c": 2.64, "along c": 2.6}, "birefringence_at_long_wavelengths": 0.013, "birefringence_at_589_nm": 0.036, "abbe_number": 11, "onset_of_direct_absorption_at_1_per_μm_eV": 3.31, "onset_above_band_gap_eV": 0.29, "onset_of_direct_absorption_at_10_per_μm_eV": 3.37, "direct_absorption_at_589_nm_per_μm": 0, "efficiency_of_an_ideal_solar_cell_0.5_μm_thick_by_direct_absorption_percent": 2.0}, "ground_state": {"method": "r²SCAN", "program": "dft", "energy_above_hull_meV_per_atom": 4, "magnetic_order": "antiferromagnetic"}, "notes_on_the_results": {"notes": ["Every transition is moved up by 0.50 eV, which makes the least direct gap 3.31 eV, as in HSE06. The band gap in HSE06 is 3.02 eV, and without phonons nothing is absorbed between the two.", "The transition across r²SCAN's least direct gap is weak: its Kane energy 2|p|²/m is 0.16 eV, as a mean over polarisations (0.21 across c and 0.04 along c). The first transition at that point whose mean Kane energy is 1 eV or more lies 0.87 eV higher. But absorption is strong just above that gap, so the transition across the least direct gap doesn't describe the edge.", "The polarisations' onsets lie close together: their spread, from where one reaches 1 per μm to where all do, is 0.03 eV.", "Up to 10 eV, the mean ε₂, smoothed by 0.1 eV, has peaks of 8.2 at 4.9 eV and 7.1 at 6.9 eV.", "Sunlight (AM1.5G) offers 1.7 mA/cm² above the band gap of 3.02 eV, of which a film 500 nm thick on a mirror, with no reflection at its front, absorbs 0.8 by direct transitions. With only the radiative loss of a perfect absorber with that gap, a film's efficiency would be 2.0%."]}, "run_times": {"this_property": ["HSE06 single point with band energies (16 atoms, 50 k-points, bands at 6 k-points, spin-polarised): 42 s on 16 vCPUs (Intel Xeon).", "r²SCAN single point with independent-particle optics, 2 runs (16 atoms, 7×7×7 k-mesh, spin-polarised): 5 s (1 k-point for the optics, 47 empty bands) and 67 s (61 empty bands, k·p interpolation between the k-points) on 16 vCPUs.", "Together these used 30 vCPU-minutes."]}}